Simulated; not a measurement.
{"formula": "CuAuAl2Se4", "space_group": "I-42m", "property": "Mössbauer parameters", "of": {"nucleus": "197Au"}, "method": {"name": "r²SCAN", "program": "dft", "known_error": "Those of linear gold(I) were 11 to 38% too small, and those of square-planar gold(III) up to 1.9 mm/s off, most of all where the measured one is near zero."}, "notes": ["Spin–orbit coupling is left out, which can move the gradients at and beside Au. In our tests it moved some heavy elements' by next to nothing, and Bi's in Bi₂Se₃ by over half.", "The line was fitted to shifts from −1.47 to +2.45 mm/s, so one outside that range may be further off.", "The remaining notes are on the crystal's structure and ground state.", "r²SCAN puts Cu's and Ag's filled d levels too high, so such a compound's gap is typically 0.6 to 1.1 eV too narrow, and can close."], "values": {"sites": {"Au": {"isomer_shift_mm_per_s": null, "quadrupole_splitting_mm_per_s": -0.58, "Vzz_1e21_V_per_m2": -5.51, "asymmetry": 0, "Vzz_axis": "along c"}}}, "structure": {"cell": {"a": 5.612, "c": 11.615}, "sites": [["Cu", "2a", 0, 0, 0], ["Au", "2b", 0, 0, 0.5], ["Al", "4d", 0, 0.5, 0.25], ["Se", "8i", 0.2354, 0.2354, 0.1308]], "relaxed_in": "r²SCAN", "starting_structure": "a calculated one from the Alexandria database"}, "ground_state": {"method": "r²SCAN", "program": "dft", "energy_above_hull_meV_per_atom": 83, "magnetic_order": "none"}, "notes_on_the_results": {"notes": ["The parameters are for atoms at rest. Velocities are for the γ ray of 77.3 keV. The splitting has the sign of eQVzz, for the ground level's tabulated quadrupole moment Q of +547 mb (Stone, IAEA, INDC(NDS)-0833, 2021).", "At Au the isomer shift comes out as −2.32 mm/s.", "By Löwdin's projections in the DFT code, Au's d orbitals hold 9.83 electrons, and dxy + dx²−y² − (dxz + dyz)/2 − dz² is −0.01, with z along the axis of Vzz. These counts move charge from anions to cations, so they compare only between sites with like neighbours, and to about 0.03 electron. A positive imbalance makes Vzz more positive, but uneven p orbitals, which aren't counted, often outweigh it.", "The isomer shift is against a source in Pt, from the density at the nucleus by a straight line that is fitted to the measured shifts of 12 sites. It misses those by nearly a fifth of their range, so the shift isn't given as a value."]}, "run_times": {"this_property": ["r²SCAN single point with electric field gradients (8 atoms, 200 k-points): 24 s on 4 vCPUs (Intel Xeon).", "r²SCAN single point (8 atoms, 200 k-points): 17 s on 4 vCPUs (AMD EPYC).", "Together these used 2.7 vCPU-minutes."]}}